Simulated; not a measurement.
{"title": "On SnF₄(001), AlCl(CH₃)₂ hands one Cl to one Sn atom, and leaves with one of the surface's halogen atoms", "sort": "barrier of a ligand exchange", "process": "A model of a step in thermal atomic layer etching. Materials and reagents are varied systematically, so this pair needn't be a known or workable etch.", "equation": "F* + AlCl(CH₃)₂ → Cl* + AlF(CH₃)₂", "notation": "A star marks what is bound to the surface. Each gas is the one written molecule, though some would condense or form dimers, as those of Al and Ga do strongly.", "surface": "SnF₄(001). The reacting atom is one of the top Sn atoms, chosen for its low coordination. It starts with 6 F as neighbours, of which 2 F are terminal. Only paths that hand the ligand to that atom were searched.", "series": [{"series": "On fluorides and fluorinated surfaces, AlCl(CH₃)₂ hands one Cl to a metal atom, and leaves with one of the surface's halogen atoms", "what_changes": "the surface", "here": "SnF₄(001)"}, {"series": "On SnF₄(001), a reagent hands one Cl to one Sn atom, and leaves with one of the surface's halogen atoms", "what_changes": "the reagent", "here": "AlCl(CH₃)₂"}, {"series": "On SnF₄(001), a compound of Al hands one Cl to one Sn atom, and leaves with one of the surface's halogen atoms", "what_changes": "the ligands that stay", "here": "AlCl(CH₃)₂"}, {"series": "On SnF₄(001), Al(CH₃)₂L hands one L to one Sn atom, and leaves with one of the surface's halogen atoms", "what_changes": "the ligand L", "here": "Cl"}, {"series": "On SnF₄(001), AlCl(CH₃)₂ hands one Cl after another to one Sn atom", "what_changes": "the number that the atom has already", "here": 0}], "method": {"slab": "The slab was cut from the crystal, at r²SCAN+rVV10's lattice, as a stoichiometric and nonpolar one whose ending the learned potential PET-MAD chose. Both its sides were relaxed in r²SCAN+rVV10 before its lowest atoms were held. For this record DFT relaxed all but the 40 held atoms of the slab's 150 (Sn₃₀F₁₂₀), in a periodic cell of 12.84 by 12.84 Å at 90° (1.65 nm²) that is 27.5 Å high.", "dft": "Plane-wave PAW DFT, with a cutoff of 570 eV (around which the plane waves fade out), the Γ point alone, Gaussian smearing of 0.02 eV and a dipole correction. Each gas is one molecule in a box, at the same cutoff. Structures were converged on r²SCAN+rVV10's own forces, to 0.03 eV/Å unless a doubt says otherwise, by our optimiser, in which a learned potential only chooses the next point. Each energy is then a single point with a search for lower electronic states, magnetic ones included. The values in HSE06-D3(BJ), rev-vdW-DF2 and RPBE are such single points on r²SCAN+rVV10's structures, and not those methods' own minima or saddles. RPBE has no dispersion term, so can put a state that dispersion binds, as it does a large adsorbed molecule, far too high.", "search": "Paths were searched with the potential PET-MAD (PET-MAD-S 1.6, learned from r²SCAN without spin), with D3(BJ) added. From 15 choices of reacting atoms it relaxed 281 poses with the bonds half made, tried to climb from 52 of them to saddles, and drove the bonds from 20 other starts, and found 34 paths, repeats included. The choices were of these sorts: Al goes to a terminal F of the same Sn atom; Al goes to a terminal F that isn't bonded to that Sn atom; Al goes to a bridging F of the same Sn atom. 4 of the lowest paths were then tried in DFT. The record gives one that runs downhill from the gas if there is one, and otherwise the lowest, preferring those without side reactions. Each saddle has a negative curvature in DFT, and was followed down on both sides. A lower path, or another reaction altogether, may exist. Any barrier between the gas and the path's start wasn't searched for in DFT. Where a path's products lie above its saddle, it was ranked mostly by their energy in the potential. The potential also searched for deeper bound states, from about 30 starts in which the ligand had already passed. In r²SCAN+rVV10, none had a rise to the products over 0.1 eV above the path's largest.", "zero_point_terms": "They are harmonic, from the vibrations of 17 atoms at and around the reacting bonds, with all the others held.", "warnings": "The optimiser's points go through the program's interface for dynamics, which can warn of a trajectory's energy whenever the search jumps to an unrelated structure. A real change of electronic state at a given structure shows against its single point, and is then listed as a doubt."}, "known_errors": ["This sort missed our check against the temperatures at which chlorosilanes begin to exchange Cl for F on fluoride powders, which tests only an order. Over 14 cases, the path's highest point over the free reagent in r²SCAN+rVV10 put 16 of 22 like pairs (73%) in the measured order, where the mark was 75% and chance gives 50%. No other reagent or sort of surface was tested. Si(CH₃)₄, which doesn't react, lay above SiCl₄ on 5 of the 5 fluorides that have both values, where the mark was 5 of 6. No single step's measured barrier was found.", "A search with twice the effort and another seed led DFT to a highest saddle or a product over 0.1 eV lower in 8 of 28 repeated cases (by up to 1.19 eV), and to another sort of outcome in 3. On bare oxides alone, it found a lower one in 4 of 7. A finer k-mesh changed 14 cases' energies by 0.003 eV on average (0.4% of their mean size), and by at most 0.01.", "Molecules and crystals passed our check of the changes between like cases, against measured or tabulated enthalpies, which include the vibrations that these energies lack. r²SCAN+rVV10's mean errors, with their shares of the enthalpies' mean size, were 0.17 eV (5%) for 19 sublimations of halides, 0.10 eV (9%) for 13 gaseous dimers and adducts, 0.31 eV (33%) for 9 gas reactions that each exchange two to four F for Cl (half of it from InF₃ alone) and 0.33 eV (35%) for 4 reactions that form gaseous acetylacetonates. In the first two groups its values mostly lie above the enthalpies. On r²SCAN+rVV10's structures the four shares were 4, 8, 50 and 52% in HSE06-D3(BJ); 11, 10, 39 and 46% in rev-vdW-DF2; 43, 42, 41 and 53% in RPBE; 4, 5, 35 and 24% in ωB97M-V.", "Energies are electronic ones, extrapolated to no smearing, with no zero-point, thermal or entropy terms and no spin–orbit coupling. They hold for this slab and coverage, and the slab's size wasn't varied for this case."], "doubts": ["Some of these results are doubtful; see the notes after them."], "reacting_bonds": {"site_and_mechanism": "Al goes to a terminal F of the same Sn atom", "bonds_to_form": ["Cl152–Sn13", "Al151–F79"], "bonds_to_break": ["Al151–Cl152"], "bonds_free_to_break_or_stay": ["F79–Sn13"]}, "outcome": "One saddle was found on the path. The step's largest rise is from the path's end to the products apart.", "values": [{"quantity": "barrier", "definition": "The energy of the saddle less that of the path's start.", "eV": {"r²SCAN+rVV10": 0.28, "HSE06-D3(BJ)": 0.32, "rev-vdW-DF2": 0.34, "RPBE": 0.59}, "agreement": "The slab's 3 methods with dispersion span 0.06 eV, or 21% of r²SCAN+rVV10's value.", "zero_point_term_to_add_eV": {"r²SCAN+rVV10": -0.01}}, {"quantity": "saddle's energy from the gas", "definition": "The energy of the saddle less that of the reactants apart. It's negative where the saddle lies below the gas's level.", "eV": {"r²SCAN+rVV10": -1.22, "HSE06-D3(BJ)": -1.0, "rev-vdW-DF2": -1.26, "RPBE": -0.37}, "agreement": "The slab's 3 methods with dispersion agree on the sign, and span 0.26 eV, or 21% of r²SCAN+rVV10's value. RPBE, without dispersion, has the same sign as r²SCAN+rVV10.", "zero_point_term_to_add_eV": {"r²SCAN+rVV10": 0.06}}, {"quantity": "reverse barrier", "definition": "The energy of the saddle less that of the path's end.", "eV": {"r²SCAN+rVV10": 0.55, "HSE06-D3(BJ)": 0.64, "rev-vdW-DF2": 0.31, "RPBE": 0.31}, "agreement": "The slab's 3 methods with dispersion span 0.33 eV, or 60% of r²SCAN+rVV10's value.", "zero_point_term_to_add_eV": {"r²SCAN+rVV10": 0.0}}, {"quantity": "largest rise", "definition": "Each method's own largest rise from one state to a later one, between the reactants and the products, among the states that it calculated. In r²SCAN+rVV10 it's from the path's end to the products apart.", "eV": {"r²SCAN+rVV10": 1.25, "HSE06-D3(BJ)": 1.06, "rev-vdW-DF2": 1.02, "RPBE": 0.59}, "agreement": "The slab's 3 methods with dispersion span 0.23 eV, or 18% of r²SCAN+rVV10's value.", "zero_point_term_to_add_eV": {"r²SCAN+rVV10": -0.06}}, {"quantity": "adsorption energy", "definition": "The energy of the path's start less that of the reactants apart. It's negative where the gas binds. That state is a chemically bound adduct, with Al151–F118 formed. Only places near the reacting sites were searched.", "eV": {"r²SCAN+rVV10": -1.49, "HSE06-D3(BJ)": -1.32, "rev-vdW-DF2": -1.59, "RPBE": -0.97}, "agreement": "The slab's 3 methods with dispersion agree on the sign, and span 0.27 eV, or 18% of r²SCAN+rVV10's value. RPBE, without dispersion, has the same sign as r²SCAN+rVV10.", "zero_point_term_to_add_eV": {"r²SCAN+rVV10": 0.07}}, {"quantity": "reaction energy", "definition": "The energy of the products apart less that of the reactants apart. It's negative where the step releases energy. The surface after was relaxed from this path's end, and may not be in its lowest form.", "eV": {"r²SCAN+rVV10": -0.51, "HSE06-D3(BJ)": -0.57, "rev-vdW-DF2": -0.57, "RPBE": -0.42}, "agreement": "The slab's 3 methods with dispersion agree on the sign, and span 0.06 eV, or 12% of r²SCAN+rVV10's value. RPBE, without dispersion, has the same sign as r²SCAN+rVV10.", "zero_point_term_to_add_eV": {"r²SCAN+rVV10": 0.0}}, {"quantity": "reaction energy before anything leaves", "definition": "The energy of the path's end less that of the reactants apart.", "eV": {"r²SCAN+rVV10": -1.77, "HSE06-D3(BJ)": -1.64, "rev-vdW-DF2": -1.57, "RPBE": -0.68}, "agreement": "The slab's 3 methods with dispersion agree on the sign, and span 0.20 eV, or 11% of r²SCAN+rVV10's value. RPBE, without dispersion, has the same sign as r²SCAN+rVV10.", "zero_point_term_to_add_eV": {"r²SCAN+rVV10": 0.06}}, {"quantity": "desorption energy of what leaves", "definition": "The energy of the products apart less that of the path's end. It includes the surface's relaxation afterwards, and no barrier to it was searched for.", "eV": {"r²SCAN+rVV10": 1.25, "HSE06-D3(BJ)": 1.06, "rev-vdW-DF2": 1.0, "RPBE": 0.26}, "agreement": "The slab's 3 methods with dispersion agree on the sign, and span 0.25 eV, or 20% of r²SCAN+rVV10's value. RPBE, without dispersion, has the same sign as r²SCAN+rVV10.", "zero_point_term_to_add_eV": {"r²SCAN+rVV10": -0.06}}], "rate_constants": {"about": "log₁₀ of rates in s⁻¹ over one saddle at one site, by harmonic transition-state theory. Each takes its method's energies, and r²SCAN+rVV10's quantum vibrations of the atoms that the zero-point terms cover, with those under 50 cm⁻¹ raised to that. The spread is that of the methods with dispersion. It isn't the whole error, since tunnelling, other paths, anharmonic motion and the other atoms' entropy are left out. None is given where a barrier is too low for the theory, or from a molecule that the method binds by under 3kT. They haven't been checked against measurements, and aren't rates of growth or etching.", "tables": [{"of": "From the path's start over the saddle. The molecule can desorb instead, so this doesn't rank gases by how readily they react. The products lie above this saddle, so the whole step can be far slower.", "rates": [{"celsius": 150, "log10_per_second": {"r²SCAN+rVV10": 9.1, "HSE06-D3(BJ)": 8.6, "rev-vdW-DF2": 8.4, "RPBE": 5.3}, "spread_in_decades": 0.7}, {"celsius": 250, "log10_per_second": {"r²SCAN+rVV10": 9.8, "HSE06-D3(BJ)": 9.3, "rev-vdW-DF2": 9.2, "RPBE": 6.7}, "spread_in_decades": 0.6}, {"celsius": 350, "log10_per_second": {"r²SCAN+rVV10": 10.2, "HSE06-D3(BJ)": 9.8, "rev-vdW-DF2": 9.7, "RPBE": 7.6}, "spread_in_decades": 0.5}]}, {"of": "Backwards from the path's end over the saddle. The molecule can desorb instead, so this doesn't rank gases by how readily they react.", "rates": [{"celsius": 150, "log10_per_second": {"r²SCAN+rVV10": 5.3, "HSE06-D3(BJ)": 4.2, "rev-vdW-DF2": 8.1, "RPBE": 8.2}, "spread_in_decades": 3.9}, {"celsius": 250, "log10_per_second": {"r²SCAN+rVV10": 6.5, "HSE06-D3(BJ)": 5.6, "rev-vdW-DF2": 8.8, "RPBE": 8.9}, "spread_in_decades": 3.2}, {"celsius": 350, "log10_per_second": {"r²SCAN+rVV10": 7.4, "HSE06-D3(BJ)": 6.6, "rev-vdW-DF2": 9.3, "RPBE": 9.3}, "spread_in_decades": 2.7}]}]}, "states": {"about": "All of these are r²SCAN+rVV10's, unless a key names another method. An atom's number is its place in the cell, and a bonded neighbour is any atom within about 1.3 times the sum of the covalent radii, which at a saddle can be a mere contact. Energies count from the surface before the step, with any arriving gas far away. An imaginary wavenumber is from DFT's curvature along a direction that the optimiser's model gave, so its size is a lower limit. A slab's gap and edges are those of the whole thin slab at its k-points, surface states and underside included, so they aren't the material's own. Where a molecule has no bound empty level, its LUMO is a state of its box. The dipole is the whole cell's, and is positive where its positive end is on top.", "in_order": [{"state": "the surface before the step", "is": "a minimum", "lengths_Å": {"F79–Sn13": 1.87}, "bonded_neighbours_Å": {"Sn13": "F79 1.87, F80 1.89, F117 2.03, F78 2.03, F83 2.03, F92 2.03", "F79": "Sn13 1.87"}, "bader_charges_e": {"Sn13": 2.87, "F79": -0.66}, "gap_eV": {"r²SCAN+rVV10": 4.47, "HSE06-D3(BJ)": 5.94}, "band_edges_from_the_vacuum_eV": {"r²SCAN+rVV10": {"highest_filled": -11.32, "lowest_empty": -6.85}, "HSE06-D3(BJ)": {"highest_filled": -12.55, "lowest_empty": -6.61}}, "dipole_e_Å": 0.0}, {"state": "the arriving gas", "is": "a molecule of AlC₂H₆Cl", "lengths_Å": {"Al151–Cl152": 2.11}, "bonded_neighbours_Å": {"Al151": "C157 1.94, C153 1.94, Cl152 2.11", "Cl152": "Al151 2.11"}, "bader_charges_e": {"Al151": 2.36, "Cl152": -0.85}, "homo_lumo_gap_eV": {"r²SCAN+rVV10": 5.82, "HSE06-D3(BJ)": 6.49}}, {"state": "the path's start", "is": "a minimum", "energy_eV": -1.49, "lengths_Å": {"Cl152–Sn13": 2.35, "Al151–F79": 3.39, "Al151–Cl152": 2.56, "F79–Sn13": 2.13}, "bonded_neighbours_Å": {"Sn13": "F80 1.89, F92 2.09, F78 2.10, F79 2.13, F117 2.13, F83 2.14, Cl152 2.35", "F79": "Sn22 2.10, Sn13 2.13", "Al151": "F118 1.83, C157 1.92, C153 1.92, Cl152 2.56", "Cl152": "Sn13 2.35, Al151 2.56"}, "bader_charges_e": {"Sn13": 2.74, "F79": -0.74, "Al151": 2.4, "Cl152": -0.58, "sum over the atoms from the gas": 0.37}, "gap_eV": {"r²SCAN+rVV10": 1.73, "HSE06-D3(BJ)": 2.63}, "dipole_e_Å": 0.94, "other_bonds_since_the_reactants": "Sn22–F79 and F118–Al151 formed"}, {"state": "the saddle", "is": "a saddle", "energy_eV": -1.22, "lengths_Å": {"Cl152–Sn13": 2.31, "Al151–F79": 2.33, "Al151–Cl152": 2.78, "F79–Sn13": 2.26}, "angles_deg": {"Al151–Cl152–Sn13": 92, "F79–Sn13–Cl152": 80, "Cl152–Al151–F79": 70, "Sn13–F79–Al151": 107}, "imaginary_wavenumber_per_cm": 123, "bonded_neighbours_Å": {"Sn13": "F80 1.89, F78 2.08, F92 2.08, F83 2.13, F117 2.15, F79 2.26, Cl152 2.31", "F79": "Sn22 2.22, Sn13 2.26, Al151 2.33", "Al151": "F118 1.87, F79 2.33, C153 1.92, C157 1.93, Cl152 2.78", "Cl152": "Sn13 2.31, Al151 2.78"}, "bader_charges_e": {"Sn13": 2.71, "F79": -0.8, "Al151": 2.4, "Cl152": -0.52}, "gap_eV": {"r²SCAN+rVV10": 1.51, "HSE06-D3(BJ)": 2.41}, "dipole_e_Å": 0.78, "other_bonds_since_the_reactants": "Sn22–F79 and F118–Al151 formed"}, {"state": "the path's end", "is": "a minimum", "energy_eV": -1.77, "lengths_Å": {"Cl152–Sn13": 2.27, "Al151–F79": 1.87, "Al151–Cl152": 4.57, "F79–Sn13": 4.03}, "bonded_neighbours_Å": {"Sn13": "F80 1.89, F117 2.04, F92 2.05, F78 2.05, F83 2.07, Cl152 2.27", "F79": "Al151 1.87, Sn22 2.03", "Al151": "F118 1.83, F79 1.87, C153 1.93, C157 1.93", "Cl152": "Sn13 2.27"}, "bader_charges_e": {"Sn13": 2.7, "F79": -0.8, "Al151": 2.44, "Cl152": -0.47}, "gap_eV": {"r²SCAN+rVV10": 1.04, "HSE06-D3(BJ)": 1.93}, "dipole_e_Å": 0.63, "other_bonds_since_the_reactants": "Sn22–F79 and F118–Al151 formed"}, {"state": "the surface after the step", "is": "a minimum", "lengths_Å": {"Cl152–Sn13": 2.27}, "bonded_neighbours_Å": {"Sn13": "F80 1.89, F83 2.05, F92 2.05, F78 2.05, F117 2.05, Cl152 2.27", "Cl152": "Sn13 2.27"}, "bader_charges_e": {"Sn13": 2.7, "Cl152": -0.46}, "gap_eV": {"r²SCAN+rVV10": 3.21, "HSE06-D3(BJ)": 4.21}, "band_edges_from_the_vacuum_eV": {"r²SCAN+rVV10": {"highest_filled": -9.85, "lowest_empty": -6.64}, "HSE06-D3(BJ)": {"highest_filled": -10.59, "lowest_empty": -6.39}}, "dipole_e_Å": 0.19}, {"state": "the leaving gas", "is": "a molecule of AlC₂H₆F", "lengths_Å": {"Al151–F79": 1.66}, "bonded_neighbours_Å": {"F79": "Al151 1.66", "Al151": "F79 1.66, C153 1.94, C157 1.94"}, "bader_charges_e": {"F79": -0.89, "Al151": 2.41}, "homo_lumo_gap_eV": {"r²SCAN+rVV10": 6.15, "HSE06-D3(BJ)": 6.68}}]}, "structures": {"about": "Positions in Å of the reacting groups and the atoms that hold them, with the vacuum along +z. The minima and saddles are r²SCAN+rVV10's. The slab is periodic in its plane, so two bonded atoms may be printed a cell apart.", "the path's start": "Sn13 6.16 0.07 15.71; Sn22 2.83 1.21 15.58; F78 7.33 1.80 15.69; F79 4.84 1.74 15.86; F80 6.19 0.07 13.82; F83 8.18 -0.61 15.69; F92 6.01 -2.01 15.67; F117 4.09 -0.44 15.85; F118 2.86 1.20 17.59; Al151 3.96 0.86 19.01; Cl152 6.18 0.03 18.06; C153 4.55 2.57 19.66; H154 5.16 2.46 20.56; H155 5.16 3.10 18.92; H156 3.71 3.22 19.90; C157 3.36 -0.82 19.74; H158 2.36 -0.74 20.16; H159 3.33 -1.60 18.97; H160 4.02 -1.17 20.53", "the saddle": "Sn13 6.21 0.06 15.76; Sn22 2.79 1.23 15.60; F78 7.23 1.86 15.57; F79 4.79 1.69 16.43; F80 6.10 0.11 13.88; F83 8.23 -0.58 15.51; F92 6.02 -2.01 15.68; F117 4.11 -0.37 15.77; F118 2.62 1.43 17.56; Al151 4.15 1.17 18.60; Cl152 6.61 0.01 18.03; C153 4.78 2.79 19.42; H154 5.29 2.56 20.36; H155 5.49 3.33 18.79; H156 3.96 3.47 19.65; C157 3.69 -0.60 19.24; H158 2.68 -0.59 19.66; H159 3.69 -1.36 18.45; H160 4.38 -0.95 20.01", "the path's end": "Sn13 6.37 -0.02 15.61; Sn22 2.48 1.24 15.69; F78 7.05 1.92 15.57; F79 3.23 1.62 17.53; F80 6.42 -0.01 13.73; F83 8.34 -0.64 15.58; F92 5.74 -1.97 15.53; F117 4.44 0.64 15.52; F118 1.16 0.58 17.20; Al151 1.99 1.00 18.78; Cl152 6.35 -0.05 17.89; C153 1.17 2.56 19.58; H154 0.19 2.33 20.01; H155 1.79 2.96 20.38; H156 1.01 3.36 18.86; C157 2.73 -0.60 19.57; H158 1.95 -1.22 20.01; H159 3.26 -1.22 18.84; H160 3.44 -0.36 20.37"}, "notes_on_the_results": {"doubts": ["In the path's start a ligand has all but passed to the reacting atom, so the adsorption energy includes most of its transfer.", "At the path's start F79 has already moved 2.8 Å, and bonded to a new metal atom. That move's saddle wasn't sought, and may be the higher one."]}, "run_times": ["search for a molecule's low forms with the learned potential OrbMol-v2, 2 runs (10 atoms): 18 to 21 s each on 8 vCPUs (AMD EPYC).", "search for the step's paths with the learned potential PET-MAD and D3(BJ) (160 atoms): 9,762 s on 16 vCPUs (Intel Xeon).", "r²SCAN+rVV10 relaxation, with the learned potential PET-MAD choosing the steps, 9 runs (150 to 160 atoms): 49 to 511 s each on 16 vCPUs (AMD EPYC, Intel Xeon).", "r²SCAN+rVV10 single point, with a search for lower electronic states, 12 runs (150 to 160 atoms): 76 to 670 s each on 16 vCPUs (AMD EPYC, AMD EPYC 9755, Intel Xeon).", "r²SCAN+rVV10 relaxation of a molecule in the DFT code, with the learned potential PET-MAD choosing the steps, 3 runs (10 atoms): 19 to 74 s each on 8 vCPUs (AMD EPYC, Intel Xeon).", "r²SCAN+rVV10 single point of a molecule in the DFT code, with a search for lower electronic states, 5 runs (10 atoms): 26 to 59 s each on 8 vCPUs (AMD EPYC, AMD EPYC 9755).", "r²SCAN+rVV10 search for saddles and their ends in the DFT code, with the learned potential PET-MAD choosing the steps (160 atoms): 1,581 s on 16 vCPUs (AMD EPYC).", "rev-vdW-DF2 single point of a molecule in the DFT code, with a search for lower electronic states, 4 runs (10 atoms): 18 to 37 s each on 8 vCPUs (AMD EPYC, AMD EPYC 9755).", "RPBE single point of a molecule in the DFT code, with a search for lower electronic states, 4 runs (10 atoms): 11 to 16 s each on 8 vCPUs (AMD EPYC, AMD EPYC 9755).", "HSE06-D3(BJ) single point of a molecule in the DFT code, with a search for lower electronic states, 4 runs (10 atoms): 29 to 78 s each on 8 vCPUs (AMD EPYC, Intel Xeon).", "rev-vdW-DF2 single point, with a search for lower electronic states, 3 runs (150 atoms): 56 to 58 s each on 16 vCPUs (AMD EPYC).", "RPBE single point, with a search for lower electronic states, 3 runs (150 atoms): 42 to 50 s each on 16 vCPUs (AMD EPYC).", "HSE06-D3(BJ) single point, with a search for lower electronic states, 3 runs (150 atoms): 15 to 19 s each on one H200.", "rev-vdW-DF2 single points on 4 structures in the DFT code, with a search for lower electronic states (160 atoms): 534 s on 16 vCPUs (Intel Xeon).", "RPBE single points on 4 structures in the DFT code, with a search for lower electronic states (160 atoms): 501 s on 16 vCPUs (Intel Xeon).", "HSE06-D3(BJ) single points on 4 structures in the DFT code, with a search for lower electronic states (160 atoms): 75 s on one H100.", "r²SCAN+rVV10 force constants by finite differences in the DFT code, 5 runs (150 to 160 atoms): 397 to 2,798 s each on 16 vCPUs (AMD EPYC, AMD EPYC 9755, Intel Xeon).", "r²SCAN+rVV10 force constants by finite differences in the DFT code, 2 runs (10 atoms): 241 to 687 s each on 8 vCPUs (AMD EPYC, Intel Xeon).", "search for bound states with the learned potential PET-MAD and D3(BJ) (160 atoms): 547 s on 16 vCPUs (AMD EPYC).", "ωB97M-V single point, with a search for lower electronic states, 2 runs (150 atoms): 39 to 40 s each on one H200.", "search for low forms with the learned potential PET-MAD and D3(BJ) (150 atoms): 2,541 s on 16 vCPUs (AMD EPYC).", "r²SCAN+rVV10 relaxation of a molecule in the DFT code, with the learned potential OrbMol-v2 choosing the steps, 2 runs (10 atoms): 19 to 28 s each on 16 vCPUs (AMD EPYC).", "a run of the DFT code that needed more memory, 2 runs (10 atoms): 33 to 49 s each on 8 vCPUs (AMD EPYC).", "ωB97M-V single point of a molecule in the DFT code, with a search for lower electronic states, 2 runs (10 atoms): 17 to 19 s each on one H200."]}